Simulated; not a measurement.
{"formula": "Sr5Np5O19", "space_group": "P1", "property": "Mössbauer parameters", "of": {"nucleus": "237Np"}, "method": {"name": "r²SCAN", "program": "dft", "known_error": "In our tests its isomer shifts missed 6 measured ones by 6 mm/s on average, of a range of 92."}, "notes": ["The parameters are for atoms at rest. They are calculated with harder PAW data than usual. Velocities are for the γ ray of 59.54 keV. They are calculated without the U, on the structure and in the magnetic order that r²SCAN+U gave. The coupling is eQVzz, for the ground level's tabulated quadrupole moment Q of +3886 mb (Stone, IAEA, INDC(NDS)-0833, 2021). A site's number counts its element's sites in the structure's order.", "The isomer shift is against NpAl₂, from the density at the nucleus by a straight line that is fitted to the measured shifts of 6 sites. So few sites, of which only one is in a metal, make the known error itself unsure. The one of Np(VI) was missed by 16 mm/s when it was left out of the fit. We haven't compared this nucleus's calculated couplings with measured ones.", "Spin–orbit coupling is left out, which can move the gradients at and beside Np. In our tests it moved some heavy elements' by next to nothing, and Bi's in Bi₂Se₃ by over half.", "The gradients are those of the magnetic state, whose order, uneven filling of the orbitals or slight distortion can give a site a gradient or an asymmetry that the structure's symmetry forbids.", "The line was fitted to shifts from −57 to +35 mm/s, so one outside that range may be further off.", "The remaining notes are on the crystal's structure and ground state.", "The ground state's moments on neptunium are the spins alone, without the orbital moments that spin–orbit coupling brings. The real moments on neptunium, and their order, may be quite different, or they may vanish.", "With spin–orbit coupling a gap in r²SCAN+U is usually too narrow, so it needn't be nearer the real one than the gap without.", "r²SCAN+U can choose the wrong magnetic order, or give one to a crystal that really has none."], "caution": "The crystal's structure or ground state is in some doubt; see the notes after the results.", "values": {"sites": {"Np1": {"isomer_shift_mm_per_s": -56, "quadrupole_coupling_mm_per_s": null}, "Np2": {"isomer_shift_mm_per_s": -29, "quadrupole_coupling_mm_per_s": null}, "Np3": {"isomer_shift_mm_per_s": -59, "quadrupole_coupling_mm_per_s": null}, "Np4": {"isomer_shift_mm_per_s": -30, "quadrupole_coupling_mm_per_s": null}, "Np5": {"isomer_shift_mm_per_s": -56, "quadrupole_coupling_mm_per_s": null}}, "mean_isomer_shift_mm_per_s": -46}, "structure": {"cell": {"a": 7.02, "b": 7.613, "c": 8.573, "alpha": 99.32, "beta": 98.08, "gamma": 107.83}, "sites": [["Sr", "1a", 0, 0, 0], ["Sr", "1a", 0.1728, 0.3894, 0.4111], ["Sr", "1a", 0.4002, 0.7972, 0.8195], ["Sr", "1a", 0.588, 0.1909, 0.2176], ["Sr", "1a", 0.7827, 0.5867, 0.6087], ["Np", "1a", 0.192, 0.8994, 0.4278], ["Np", "1a", 0.3918, 0.2949, 0.8122], ["Np", "1a", 0.5796, 0.692, 0.2121], ["Np", "1a", 0.7869, 0.091, 0.6108], ["Np", "1a", 0.9822, 0.4785, 0.0033], ["O", "1a", 0.0332, 0.6869, 0.8921], ["O", "1a", 0.0561, 0.2491, 0.8369], ["O", "1a", 0.1244, 0.1185, 0.5717], ["O", "1a", 0.1501, 0.7102, 0.5595], ["O", "1a", 0.1568, 0.6564, 0.2364], ["O", "1a", 0.2209, 0.0719, 0.2806], ["O", "1a", 0.3419, 0.547, 1.0025], ["O", "1a", 0.3622, 0.1079, 0.9496], ["O", "1a", 0.4262, 0.4849, 0.6799], ["O", "1a", 0.4577, 0.0549, 0.6414], ["O", "1a", 0.5106, 0.4948, 0.3386], ["O", "1a", 0.526, 0.9161, 0.3724], ["O", "1a", 0.661, 0.8864, 0.086], ["O", "1a", 0.7047, 0.5084, 0.0797], ["O", "1a", 0.7414, 0.3467, 0.7967], ["O", "1a", 0.749, 0.89, 0.7331], ["O", "1a", 0.8268, 0.2891, 0.4824], ["O", "1a", 0.8542, 0.8083, 0.3883], ["O", "1a", 0.9351, 0.2832, 0.1288]], "relaxed_in": "r²SCAN+U (U = 1 eV on Np)", "starting_structure": "a guess, made by putting other elements into another crystal's structure, and relaxing or resizing it with learned potentials"}, "ground_state": {"method": "r²SCAN+U", "program": "dft", "energy_above_hull_meV_per_atom": 23, "magnetic_order": "antiferromagnetic"}, "notes_on_the_results": {"notes": ["At Np1 the calculation gives a quadrupole coupling eQVzz of +68.60 mm/s, from Vzz = +35.1 towards a neighbouring O and η = 0.77, with Vzz in 10²¹ V/m².", "At Np2 the calculation gives a quadrupole coupling eQVzz of −63.02 mm/s, from Vzz = −32.2 at 89° to its shortest bond (to O) and η = 0.19, with Vzz in 10²¹ V/m².", "At Np3 the calculation gives a quadrupole coupling eQVzz of −113.23 mm/s, from Vzz = −57.9 at 89° to its shortest bond (to O) and η = 0.71, with Vzz in 10²¹ V/m².", "At Np4 the calculation gives a quadrupole coupling eQVzz of −60.01 mm/s, from Vzz = −30.7 at 89° to its shortest bond (to O) and η = 0.33, with Vzz in 10²¹ V/m².", "At Np5 the calculation gives a quadrupole coupling eQVzz of +69.79 mm/s, from Vzz = +35.7 towards a neighbouring O and η = 0.72, with Vzz in 10²¹ V/m².", "No quadrupole coupling is given as a value, since the f shell may be partly filled, and this calculation can't be relied on for which of its orbitals are filled.", "No hyperfine field is given, since at Np it usually comes mostly from the 5f electrons' orbital moment, which needs spin–orbit coupling.", "The remaining notes are on the crystal's structure and ground state.", "Learned potentials relaxed some other structures of this formula and put them higher, and DFT didn't calculate them, so one may still be lower.", "The electrons with a U may settle in several states, and this is the lowest that a search found in this cell.", "The ground state's band edges weren't searched for again with spin–orbit coupling, so its gap with that may be too wide."]}, "run_times": {"this_property": ["r²SCAN single point, 2 runs (58 atoms, spin-polarised): 6.5 min (18 k-points) and 20 min (50 k-points) on 16 vCPUs (Intel Xeon).", "r²SCAN single point with electric field gradients (58 atoms, 50 k-points, spin-polarised, 800 eV cutoff): 35 min on 32 vCPUs (Intel Xeon).", "Together these used 26 vCPU-hours."]}}